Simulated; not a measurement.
{"formula": "KPt4B4", "space_group": "I4/m", "property": "plasma frequency and Fermi velocity", "method": {"name": "r²SCAN", "program": "The DFT code and BoltzTraP2 26.3.1", "known_error": "In our tests on 28 metals, its plasma frequencies missed the measured ones by 13% in the median and were mostly too high, most of all in the magnets Fe and FeSn, at 1.7 and 2.6 times the measured."}, "notes": ["BoltzTraP2 interpolated the bands from 644 irreducible k-points. The sums over the Fermi surface are at 300 K, without spin–orbit coupling. The plasma frequency is Drude's, unscreened. All electrons are taken to have one mean free path λ, which isn't calculated. Correlations that make electrons heavier are left out."], "values": {"plasma_frequency_eV": 3.86, "rms_fermi_velocity_1e5_m_per_s": 5.03, "resistivity_times_mean_free_path_1e-16_ohm_m2": 18.0, "lowest_plasma_frequency_eV": 3.54, "highest_plasma_frequency_eV": 4.44, "resistivity_times_mean_free_path_along_best_axis_1e-16_ohm_m2": 15.9, "resistivity_times_mean_free_path_along_worst_axis_1e-16_ohm_m2": 19.3}, "structure": {"cell": {"a": 8.53, "c": 3.416}, "sites": [["K", "2a", 0, 0, 0], ["Pt", "8h", 0.1678, 0.42, 0], ["B", "8h", 0.2269, 0.6813, 0]], "relaxed_in": "r²SCAN", "starting_structure": "a calculated one from the Alexandria database"}, "ground_state": {"method": "r²SCAN", "program": "dft", "energy_above_hull_meV_per_atom": 83, "magnetic_order": "none"}, "notes_on_the_results": {"notes": ["The plasma frequency is 3.54 eV in the ab plane and 4.44 along c, with a root mean square of 3.86. On their own k-mesh, these sums have 0.31 states per eV and atom at the Fermi level.", "The resistivity times λ is 19.3 × 10⁻¹⁶ Ω m² in the ab plane and 15.9 along c, with a harmonic mean of 18.0."]}, "run_times": {"this_property": ["r²SCAN single point with band energies (9 atoms, 375 k-points, bands at 96 k-points): 22 s on 4 vCPUs (Intel Xeon).", "r²SCAN single point with band energies, 4 runs (9 atoms, 375 k-points): from 10 s (bands at 294 k-points) to 12 s (bands at 320 k-points) on 16 vCPUs (Intel Xeon), summing to 42 s.", "BoltzTraP2, band interpolation and Boltzmann transport, 3 runs (9 atoms, 3 bands): from 5 s (96 irreducible k-points) to 7 s (294 irreducible k-points) on 4 vCPUs (AMD EPYC), summing to 18 s.", "Together these used 14 vCPU-minutes."]}}